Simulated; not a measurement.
{"formula": "NaH2PO4", "space_group": "P2_1/c", "property": "band gap", "method": {"name": "HSE06, without phonons or spin–orbit coupling, but for the values that name the coupling", "program": "dft"}, "notes": ["Coordinates of k are in the reciprocal axes of the conventional cell."], "caution": "The crystal's structure or ground state is in some doubt; see the notes after the results.", "structure": {"cell": {"a": 6.811, "b": 13.407, "c": 7.286, "beta": 92.84}, "sites": [["Na", "4e", 0.1408, 0.0983, 0.5029], ["Na", "4e", 0.3534, 0.6023, 0.2659], ["H", "4e", 0.0025, 0.5316, 0.3435], ["H", "4e", 0.0525, 0.7264, 0.6504], ["H", "4e", 0.4478, 0.2335, 0.5227], ["H", "4e", 0.4864, 0.5939, 0.6172], ["P", "4e", 0.1759, 0.1298, 0.9859], ["P", "4e", 0.329, 0.6314, 0.8557], ["O", "4e", 0.0741, 0.0971, 0.1651], ["O", "4e", 0.0792, 0.2313, 0.9224], ["O", "4e", 0.1478, 0.0515, 0.8373], ["O", "4e", 0.1987, 0.5723, 0.9754], ["O", "4e", 0.2488, 0.725, 0.7653], ["O", "4e", 0.3906, 0.1542, 0.0325], ["O", "4e", 0.406, 0.5568, 0.7057], ["O", "4e", 0.4776, 0.1596, 0.5213]], "relaxed_in": "r²SCAN", "starting_structure": "a measured one from the Crystallography Open Database"}, "values": {"band_gap_eV": 7.27, "gap_type": "indirect", "valence_top_at": "zone-boundary point k = (0.5, 0, 0)", "conduction_bottom_at": "Γ", "least_direct_gap_eV": 7.35, "least_direct_gap_at": "Γ", "band_gap_with_spin_orbit_eV": 7.27}, "ground_state": {"method": "r²SCAN", "program": "dft", "energy_above_hull_meV_per_atom": 0, "band_gap_eV": 6.1, "magnetic_order": "none"}, "notes_on_the_results": {"notes": ["Spin–orbit coupling doesn't change the gap in r²SCAN on this structure, and so is taken not to change HSE06's.", "The remaining notes are on the crystal's structure and ground state.", "Learned potentials relaxed some other structures of this formula and put them higher, and DFT didn't calculate them, so one may still be lower."], "on_the_method": {"known_error": "In our tests on 19 crystals other than halides to which it gave over 6 eV, HSE06 missed the measured gap, mostly an edge of absorption, by 0.65 eV on average, and was usually too narrow."}}, "run_times": {"this_property": ["HSE06 single point with band energies (64 atoms, 8 k-points, bands at 4 k-points): 32 s on 32 vCPUs (Intel Xeon).", "r²SCAN+SOC single point with band energies (64 atoms, 16 k-points, with a search for the band edges over many further k-points): 47 s on 16 vCPUs (AMD EPYC).", "Together these used 30 vCPU-minutes.", "Of these, the runs added for a study of the band edges with spin–orbit coupling (methods run: r²SCAN+SOC) used 13 vCPU-minutes.", "A calculation may also rest on runs that weren't added for it."]}}